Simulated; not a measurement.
{"material": "P2₁/m Ir₄Si₅(001) on I4/mmm SrGa₄(101)", "family": "joints between two conductors", "design": {"substrate": "SrGa4", "film": "Ir4Si5", "fit": 1}, "method": "One abrupt interface between two stoichiometric slabs in vacuum, at 0 K, with the film strained to the substrate. Indices are on the axes of each space group's standard setting. Each crystal was relaxed beforehand in r²SCAN+rVV10 in VASP. The learned potential PET-MAD ranked its faces and endings, and with D3 chose the arrangement, and but for magnetic metals and some other magnets set the film's thinning and inner displacements and each slab's far face, which DFT holds as they are. r²SCAN+rVV10 in our DFT code (PAW, 480 eV, dipole correction) relaxed up to 6 Å on each side of the interface, and the same atoms of each slab alone, for up to three pairs of endings. The values are those of the pair with the highest work of separation less the cost of its two cuts, which is the potential's less what the bare slabs gain in DFT.", "check_against_measurements": {"summary": "The works were compared with published values for 30 pairs. The 6 pairs of solid elements, whose values rest on estimated surface energies, were 0.27 J/m² off (root mean square), but the 24 of a metal on a carbide, nitride or boride, mostly measured as liquid drops and then raised by 28% (the median by which the solid metals' calculated surface energies exceed their liquids' measured surface tensions), were 1.3 J/m² too high on average, and their differences hardly beat predicting none (1.15 against 1.26 J/m²). The work functions of 41 faces, nearly all of elements, were 0.31 eV off, and 0.11 eV too low on average. Works between other compounds, and the distance, are unchecked. About a fifth of the library was added after this comparison: most of its magnets, ordered alloys and semimetals, every crystal of over 24 atoms, and those with Pr, Nd or a noble gas.", "properties": {"work of separation": {"bar": "missed, with an error in a change of 1.18 J/m², against a bar of 0.45 and 1.44 for predicting no change", "least_change_taken_as_resolved": "1.45 J/m²"}, "contact potential": {"bar": "missed, with an error in a change of 0.41 eV, against a bar of 0.30 and 0.82 for predicting no change", "least_change_taken_as_resolved": "0.45 eV"}}}, "warnings": ["Nothing tests how far the two crystals would react in time, or whether this interface could be grown. Other faces, endings or oxygen contents can give very different values."], "substrate": {"formula": "SrGa4", "space_group": "I4/mmm", "lattice_lengths_A": [4.405, 4.405, 10.643], "face": "(101)", "cells_in_the_ending": 1, "outer_planes_before_relaxing": "Ga, Ga at 0.5 Å, Sr at 1.6 Å, Ga at 2.6 Å", "on_the_relaxed_bare_face": "each element's outermost atom lies at a depth of 0.0 Å for Ga and 1.3 Å for Sr", "bare_work_function_eV": 4.24}, "film": {"formula": "Ir4Si5", "space_group": "P2_1/m", "lattice_lengths_A": [5.893, 3.611, 12.346], "face": "(001)", "cells_in_the_ending": 1, "outer_planes_before_relaxing": "Si, Ir at 0.3 Å, Ir at 1.5 Å, Si at 1.9 Å", "on_the_relaxed_bare_face": "each element's outermost atom lies at a depth of 0.0 Å for Si and 0.4 Å for Ir", "note": "The lattice lengths are the unstrained crystal's, and the bare levels the strained film's.", "bare_work_function_eV": 4.78}, "fit": "6 cells of Ir₄Si₅(001) on 5 of SrGa₄(101), with [100] along [10-1], in 126.9 Å² and 183 atoms; the film is strained by +1.7% and −2.3% in the plane and +0.3% along its normal", "values": {"work_of_separation_J_per_m2": 2.41, "shortest_distance_across_A": 2.54, "contact_potential_eV": 0.54}, "standard_errors": {"work_of_separation_J_per_m2": 0.06, "contact_potential_eV": 0.14, "shortest_distance_across_A": 0.01}, "definitions": {"work_of_separation_J_per_m2": "The energy to part the interface into two relaxed slabs, with the film still strained.", "shortest_distance_across_A": "The shortest distance between an atom of the substrate and one of the film.", "contact_potential_eV": "The film's work function less the substrate's, on the bare faces that join.", "standard_errors": "Rough allowances for tied endings, a field in a slab, charge in r²SCAN's bands or a semimetal's gap on the k-mesh. They aren't statistical, and leave out the method's own error."}, "search": ["the learned potential PET-MAD, with D3's dispersion, relaxed 126 placings of 9 pairs of endings, and has a work of separation of 2.60 J/m² for this one", "SrGa₄ ends, before relaxing and in one cell of its face, in Ga, Ga at 0.5 Å, Sr at 1.6 Å, Ga at 2.6 Å", "Ir₄Si₅ ends, before relaxing and in one cell of its face, in Si, Ir at 0.3 Å, Ir at 1.5 Å, Si at 1.9 Å"], "other_endings": ["in the same DFT with SrGa₄ ending in Ga, Ga at 0.5 Å, Ga at 1.5 Å, Ga at 2.0 Å, which ranks 0.02 J/m² behind: contact potential +0.26 eV and work of separation 2.30 J/m², with a bare work function of 4.52 eV for SrGa₄ and Ir–Ga nearest across (its joined cell's furthest atom, of Ga, moved 0.74 Å)", "in the same DFT with Ir₄Si₅ ending in Ir, Si at 0.3 Å, Si at 1.1 Å, Si at 2.1 Å, which ranks 0.10 J/m² behind: contact potential +0.84 eV and work of separation 2.48 J/m², with a bare work function of 5.08 eV for Ir₄Si₅ and Ir–Ga nearest across (its joined cell's furthest atom, of Ga, moved 0.43 Å)", "another pair of endings ties with the first, in this ranking or in the potential's alone, so its values could have come first"], "bonding": "shortest distance across 2.54 Å (Ir–Ga, the film's atom first); contacts within 1.17 times their covalent radii and 0.7 Å of both atoms' shortest: Ir–Ga 14.2 per nm² at 2.54–2.84 Å, Si–Ga 4.7 per nm² at 2.57–2.63 Å, Si–Sr 3.9 per nm² at 2.99–3.22 Å", "structure": {"cell_A": [[0.0, 11.518, 0.0], [-11.013, 5.759, 0.0], [0.0, 0.0, 38.4]], "symbols": "Ga Ga Sr Ga Ga Ga Ga Sr Ga Ga Ga Ga Sr Ga Ga Ga Ga Sr Ga Ga Ga Ga Sr Ga Ga Ga Ga Sr Ga Ga Ga Ga Sr Ga Ga Ga Ga Sr Ga Ga Ga Ga Sr Ga Ga Ga Ga Sr Ga Ga Ga Ga Sr Ga Ga Ga Ga Sr Ga Ga Ga Ga Sr Ga Ga Ga Ga Sr Ga Ga Ga Ga Sr Ga Ga Si Si Ir Ir Si Si Ir Ir Si Si Ir Ir Si Si Si Ir Ir Si Si Si Ir Ir Si Si Ir Ir Si Si Ir Ir Si Si Si Ir Ir Si Si Si Ir Ir Si Si Ir Ir Si Si Ir Ir Si Si Si Ir Ir Si Si Si Ir Ir Si Si Ir Ir Si Si Ir Ir Si Si Si Ir Ir Si Si Si Ir Ir Si Si Ir Ir Si Si Ir Ir Si Si Si Ir Ir Si Si Si Ir Ir Si Si Ir Ir Si Si Ir Ir Si Si Si Ir Ir Si", "substrate_atoms": 75, "positions_from_the_learned_potential_A": [[-4.4, 11.55, 7.41], [-4.39, 4.67, 7.64], [-6.6, 13.83, 8.71], [-6.61, 5.69, 9.98], [-4.41, 4.35, 10.33], [-4.4, 13.59, 11.4], [-6.61, 12.24, 11.89], [-6.61, 4.07, 12.94], [-4.41, 13.22, 13.97], [-6.61, 11.87, 14.41], [-4.41, 3.65, 15.77], [-6.66, 13.92, 16.05], [-8.9, 11.6, 16.92], [-4.41, 3.04, 18.65], [-6.83, 13.41, 18.72], [-2.19, 5.79, 7.41], [-2.19, 10.43, 7.64], [-4.4, 8.07, 8.71], [-4.41, 11.44, 9.98], [-2.21, 10.1, 10.33], [-2.2, 7.83, 11.4], [-4.4, 6.48, 11.89], [-4.41, 9.83, 12.94], [-2.22, 7.4, 13.97], [-4.39, 6.02, 14.57], [-2.22, 9.58, 15.38], [-4.41, 8.23, 16.06], [-6.53, 5.81, 17.02], [-2.27, 9.17, 17.82], [-4.45, 8.07, 18.77], [-11.0, 5.79, 7.41], [-11.0, 10.43, 7.64], [-2.19, 2.31, 8.71], [-2.21, 5.69, 9.98], [-0.01, 4.35, 10.33], [-11.01, 7.83, 11.4], [-2.2, 12.24, 11.89], [-2.2, 4.07, 12.94], [-11.01, 7.43, 13.97], [-2.21, 11.88, 14.43], [-11.01, 9.59, 15.43], [-2.13, 2.41, 16.08], [-4.4, 11.55, 16.83], [-10.81, 9.13, 17.87], [-1.78, 2.08, 18.74], [-8.8, 11.55, 7.41], [-8.8, 4.67, 7.64], [-11.0, 13.83, 8.71], [-0.01, 11.44, 9.98], [-8.82, 15.86, 10.33], [-8.8, 13.59, 11.4], [-11.01, 12.24, 11.89], [-11.01, 15.59, 12.94], [-8.8, 13.22, 13.98], [-11.01, 11.89, 14.46], [-8.82, 15.31, 15.58], [-0.05, 8.23, 16.05], [-2.26, 5.76, 17.03], [-8.7, 15.05, 18.16], [-0.19, 7.97, 18.69], [-6.6, 5.79, 7.41], [-6.6, 10.43, 7.64], [-8.8, 8.07, 8.71], [-8.82, 11.44, 9.98], [-6.61, 10.1, 10.33], [-6.6, 7.83, 11.4], [-8.81, 6.48, 11.89], [-8.81, 9.83, 12.94], [-6.59, 7.38, 13.96], [-8.81, 6.09, 14.5], [-6.61, 9.58, 15.36], [-8.78, 8.24, 16.02], [-10.93, 5.78, 16.96], [-6.58, 9.17, 17.79], [-8.61, 7.96, 18.69], [-8.17, 4.79, 30.99], [-6.34, 7.56, 30.08], [-8.17, 8.79, 29.43], [-6.34, 5.29, 29.53], [-8.17, 6.51, 28.45], [-6.34, 3.67, 27.64], [-8.17, 8.19, 26.7], [-6.34, 5.91, 26.74], [-8.17, 4.68, 25.83], [-6.34, 7.62, 25.04], [-8.18, 8.88, 23.96], [-6.36, 5.35, 23.95], [-8.18, 6.62, 23.37], [-6.35, 3.56, 22.32], [-6.37, 6.1, 21.57], [-8.21, 7.66, 21.26], [-6.43, 4.23, 20.0], [-8.3, 5.69, 19.74], [-8.17, 10.55, 30.99], [-6.34, 13.32, 30.08], [-8.17, 14.55, 29.43], [-6.34, 11.05, 29.53], [-8.17, 12.27, 28.45], [-6.34, 9.43, 27.64], [-8.17, 13.95, 26.7], [-6.34, 11.67, 26.74], [-8.17, 10.44, 25.83], [-6.34, 13.38, 25.04], [-8.18, 14.63, 23.95], [-6.33, 11.11, 23.97], [-8.17, 12.38, 23.38], [-6.33, 9.25, 22.38], [-6.27, 11.84, 21.68], [-8.09, 13.35, 21.23], [-6.06, 9.98, 20.15], [-7.98, 11.31, 19.88], [-4.5, 10.55, 30.99], [-2.67, 1.8, 30.08], [-4.5, 3.03, 29.43], [-2.67, 11.05, 29.53], [-4.5, 12.27, 28.45], [-2.67, 9.43, 27.64], [-4.5, 2.43, 26.7], [-2.67, 11.67, 26.74], [-4.5, 10.44, 25.83], [-2.67, 1.86, 25.04], [-4.51, 3.14, 24.0], [-2.68, 11.12, 23.96], [-4.51, 12.41, 23.43], [-2.68, 9.27, 22.35], [-2.74, 11.88, 21.66], [-4.53, 13.52, 21.33], [-2.95, 10.02, 20.12], [-4.53, 11.74, 19.8], [-4.5, 4.79, 30.99], [-2.67, 7.56, 30.08], [-4.5, 8.79, 29.43], [-2.67, 5.29, 29.53], [-4.5, 6.51, 28.45], [-2.67, 3.67, 27.64], [-4.5, 8.19, 26.7], [-2.67, 5.91, 26.74], [-4.5, 4.68, 25.83], [-2.67, 7.62, 25.04], [-4.5, 8.85, 23.98], [-2.64, 5.35, 23.96], [-4.5, 6.58, 23.39], [-2.67, 3.55, 22.35], [-2.64, 6.11, 21.58], [-4.5, 7.62, 21.29], [-2.6, 4.23, 20.07], [-4.5, 5.66, 19.74], [-0.83, 10.55, 30.99], [-10.01, 7.56, 30.08], [-0.83, 3.03, 29.43], [-10.01, 5.29, 29.53], [-0.83, 0.76, 28.45], [-10.01, 15.19, 27.64], [-0.83, 2.43, 26.7], [-10.01, 5.91, 26.74], [-0.83, 10.44, 25.83], [-10.01, 7.62, 25.04], [-0.83, 3.11, 23.97], [-10.01, 5.36, 23.95], [-0.84, 0.86, 23.39], [-10.01, 15.04, 22.35], [-10.07, 6.11, 21.6], [-0.9, 1.88, 21.26], [-10.15, 15.74, 20.1], [-1.03, 11.36, 19.85], [-0.83, 4.79, 30.99], [-10.01, 13.32, 30.08], [-0.83, 8.79, 29.43], [-10.01, 11.05, 29.53], [-0.83, 6.51, 28.45], [-10.01, 9.43, 27.64], [-0.83, 8.19, 26.7], [-10.01, 11.67, 26.74], [-0.83, 4.68, 25.83], [-10.01, 13.38, 25.04], [-0.84, 8.88, 23.96], [-10.01, 11.12, 23.94], [-0.82, 6.63, 23.36], [-10.01, 9.28, 22.34], [-9.96, 11.87, 21.59], [-0.8, 7.66, 21.25], [-9.88, 9.98, 20.08], [-0.71, 5.68, 19.75]], "relaxed_positions_A": [[-4.4, 11.55, 7.41], [-4.39, 4.67, 7.64], [-6.6, 13.83, 8.71], [-6.61, 5.69, 9.98], [-4.41, 4.35, 10.33], [-4.4, 13.59, 11.4], [-6.61, 12.24, 11.89], [-6.61, 4.07, 12.94], [-4.41, 13.19, 13.95], [-6.62, 11.89, 14.44], [-4.39, 3.66, 15.56], [-6.59, 13.94, 16.11], [-8.91, 11.58, 16.92], [-4.47, 2.64, 18.93], [-7.1, 13.6, 18.74], [-2.19, 5.79, 7.41], [-2.19, 10.43, 7.64], [-4.4, 8.07, 8.71], [-4.41, 11.44, 9.98], [-2.21, 10.1, 10.33], [-2.2, 7.83, 11.4], [-4.4, 6.48, 11.89], [-4.41, 9.83, 12.94], [-2.24, 7.39, 14.01], [-4.41, 6.04, 14.55], [-2.19, 9.58, 15.42], [-4.42, 8.22, 16.08], [-6.54, 5.7, 17.11], [-2.28, 9.15, 17.87], [-4.46, 8.07, 18.85], [-11.0, 5.79, 7.41], [-11.0, 10.43, 7.64], [-2.19, 2.31, 8.71], [-2.21, 5.69, 9.98], [-0.01, 4.35, 10.33], [-11.01, 7.83, 11.4], [-2.2, 12.24, 11.89], [-2.2, 4.07, 12.94], [-11.02, 7.42, 13.98], [-2.21, 11.88, 14.44], [-11.0, 9.56, 15.47], [-2.18, 2.42, 16.09], [-4.4, 11.51, 16.89], [-10.8, 9.15, 17.95], [-1.81, 2.09, 18.74], [-8.8, 11.55, 7.41], [-8.8, 4.67, 7.64], [-11.0, 13.83, 8.71], [-0.01, 11.44, 9.98], [-8.82, 15.86, 10.33], [-8.8, 13.59, 11.4], [-11.01, 12.24, 11.89], [-11.01, 15.59, 12.94], [-8.83, 13.19, 13.99], [-11.04, 11.87, 14.47], [-8.77, 15.31, 15.5], [-0.06, 8.2, 16.08], [-2.32, 5.71, 17.1], [-9.09, 14.91, 17.99], [-0.29, 7.87, 18.79], [-6.6, 5.79, 7.41], [-6.6, 10.43, 7.64], [-8.8, 8.07, 8.71], [-8.82, 11.44, 9.98], [-6.61, 10.1, 10.33], [-6.6, 7.83, 11.4], [-8.81, 6.48, 11.89], [-8.81, 9.83, 12.94], [-6.59, 7.39, 14.01], [-8.8, 6.11, 14.48], [-6.61, 9.59, 15.39], [-8.75, 8.21, 16.08], [-10.93, 5.82, 16.94], [-6.6, 9.15, 17.84], [-8.6, 7.88, 18.79], [-8.15, 4.73, 31.08], [-6.32, 7.5, 30.17], [-8.15, 8.73, 29.52], [-6.32, 5.23, 29.61], [-8.15, 6.45, 28.54], [-6.32, 3.61, 27.72], [-8.15, 8.13, 26.79], [-6.32, 5.85, 26.83], [-8.15, 4.61, 25.92], [-6.32, 7.56, 25.12], [-8.15, 8.82, 24.04], [-6.32, 5.32, 24.03], [-8.16, 6.57, 23.44], [-6.33, 3.53, 22.44], [-6.33, 6.08, 21.65], [-8.22, 7.6, 21.33], [-6.32, 4.18, 20.15], [-8.26, 5.55, 19.83], [-8.15, 10.49, 31.08], [-6.32, 13.26, 30.17], [-8.15, 14.49, 29.52], [-6.32, 10.99, 29.61], [-8.15, 12.21, 28.54], [-6.32, 9.37, 27.72], [-8.15, 13.89, 26.79], [-6.32, 11.61, 26.83], [-8.15, 10.37, 25.92], [-6.32, 13.32, 25.12], [-8.16, 14.6, 24.03], [-6.33, 11.07, 24.03], [-8.16, 12.35, 23.45], [-6.3, 9.22, 22.43], [-6.26, 11.83, 21.74], [-8.07, 13.35, 21.32], [-6.06, 10.0, 20.19], [-7.95, 11.38, 19.87], [-4.48, 10.49, 31.08], [-2.65, 1.74, 30.17], [-4.48, 2.97, 29.52], [-2.65, 10.99, 29.61], [-4.48, 12.21, 28.54], [-2.65, 9.37, 27.72], [-4.48, 2.37, 26.79], [-2.65, 11.61, 26.83], [-4.48, 10.37, 25.92], [-2.65, 1.8, 25.12], [-4.48, 3.07, 24.09], [-2.64, 11.07, 24.03], [-4.48, 12.34, 23.53], [-2.67, 9.22, 22.43], [-2.71, 11.84, 21.74], [-4.49, 13.48, 21.47], [-2.93, 10.0, 20.19], [-4.49, 11.71, 19.87], [-4.48, 4.73, 31.08], [-2.65, 7.5, 30.17], [-4.48, 8.73, 29.52], [-2.65, 5.23, 29.61], [-4.48, 6.45, 28.54], [-2.65, 3.61, 27.72], [-4.48, 8.13, 26.79], [-2.65, 5.85, 26.83], [-4.48, 4.61, 25.92], [-2.65, 7.56, 25.12], [-4.48, 8.83, 24.07], [-2.65, 5.32, 24.03], [-4.48, 6.57, 23.45], [-2.64, 3.52, 22.44], [-2.63, 6.07, 21.65], [-4.47, 7.63, 21.36], [-2.64, 4.17, 20.15], [-4.47, 5.66, 19.76], [-0.81, 10.49, 31.08], [-9.99, 7.5, 30.17], [-0.81, 2.97, 29.52], [-9.99, 5.23, 29.61], [-0.81, 0.69, 28.54], [-9.99, 15.13, 27.72], [-0.81, 2.37, 26.79], [-9.99, 5.85, 26.83], [-0.81, 10.37, 25.92], [-9.99, 7.56, 25.12], [-0.81, 3.08, 24.03], [-10.0, 5.32, 24.01], [-0.81, 0.83, 23.45], [-10.01, 15.01, 22.42], [-10.06, 6.05, 21.65], [-0.9, 1.83, 21.31], [-10.19, 15.68, 20.14], [-1.02, 11.37, 19.86], [-0.81, 4.73, 31.08], [-9.99, 13.26, 30.17], [-0.81, 8.73, 29.52], [-9.99, 10.99, 29.61], [-0.81, 6.45, 28.54], [-9.99, 9.37, 27.72], [-0.81, 8.13, 26.79], [-9.99, 11.61, 26.83], [-0.81, 4.61, 25.92], [-9.99, 13.32, 25.12], [-0.82, 8.82, 24.04], [-9.98, 11.08, 24.01], [-0.81, 6.57, 23.44], [-9.97, 9.24, 22.42], [-9.92, 11.81, 21.65], [-0.75, 7.58, 21.32], [-9.78, 9.92, 20.15], [-0.69, 5.54, 19.85]], "largest_force_eV_per_A": 0.042}, "run_times": ["structure search with the learned potential PET-MAD and D3 (183 atoms): 821 s on 16 vCPUs (AMD EPYC).", "r²SCAN+rVV10 relaxation of a slab in our DFT code, 7 runs (75 to 183 atoms): 94 to 1,152 s each on 16 vCPUs (Intel Xeon).", "r²SCAN+rVV10 single point of a slab in our DFT code, 3 runs (183 atoms): 279 to 526 s each on 60 vCPUs (Intel Xeon).", "r²SCAN+rVV10 single point of a slab in our DFT code, 4 runs (75 to 108 atoms): 159 to 281 s each on 16 vCPUs (Intel Xeon)."]}